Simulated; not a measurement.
{"formula": "Cs3CePm3S8", "space_group": "R-3m", "property": "band gap", "method": {"name": "HSE06, without phonons or spin–orbit coupling", "program": "our DFT code", "known_error": "In our three tests on gaps that end in an empty f level, HSE06 without spin–orbit coupling lay 0 to 1.1 eV above the measured optical gap."}, "notes": ["Real 4f levels can lie within the gap, and absorb light below it.", "Coordinates of k are in the reciprocal axes of the conventional cell.", "The remaining notes are on the crystal's structure and ground state.", "Pm is calculated as trivalent, with its 4f electrons held in the core, so their moment and levels are left out. Its PAW file is pslibrary's, regenerated with an added f projector that was set by agreement with VASP.", "r²SCAN leaves the 4f electron of trivalent Ce at the Fermi level, which can make an insulator a metal. A partly filled 4f shell has several states in r²SCAN, and a calculation can end in one that is up to 0.1 eV per atom above the lowest."], "caution": "The crystal's structure or ground state is in some doubt; see the notes after the results.", "values": {"band_gap_eV": 2.48, "gap_type": "indirect, but nearly direct", "valence_top_at": "zone-boundary point k = (0, 0.5, 1)", "conduction_bottom_at": "zone-boundary point k = (0, 0, 1.5)", "least_direct_gap_eV": 2.49, "least_direct_gap_at": "zone-boundary point k = (0, 0.5, 1)"}, "structure": {"cell": {"a": 8.265, "c": 24.415}, "sites": [["Cs", "9d", 0.5, 0, 0.5], ["Ce", "3a", 0, 0, 0], ["Pm", "9e", 0.5, 0, 0], ["S", "6c", 0, 0, 0.2715], ["S", "18h", 0.1618, 0.8382, 0.0603]], "relaxed_in": "r²SCAN+rVV10", "starting_structure": "a calculated one from the Alexandria database"}, "ground_state": {"method": "r²SCAN+rVV10", "program": "our DFT code", "energy_above_hull_meV_per_atom": 21, "band_gap_eV": 1.41, "magnetic_order_without_the_4f_moments_of_Pm": "none"}, "notes_on_the_results": {"notes": ["The remaining notes are on the crystal's structure and ground state.", "Its Ce comes out tetravalent, with no moment, which is doubtful in a compound without N, O, F or Cl: in our tests Ce was trivalent in all 30 such compounds that had a gap and a measured structure, though most of their formulas ask for that. So the real crystal, if it exists, may have moments on Ce, and then a narrower gap or none, whatever the method's usual error."]}, "run_times": {"this_property": ["Our DFT code, HSE06 single point with band energies (15 atoms, 50 k-points, bands at 2 k-points): 5.3 min on 16 vCPUs (Intel Xeon)."]}}